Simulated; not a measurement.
{"formula": "Cs2Li2NpTe4", "space_group": "C2/m", "property": "relaxed structure and formation energy", "method": {"name": "r²SCAN+rVV10", "program": "dft", "known_error": "On compounds of Pa to Cm in our tests, with or without rVV10, it missed over 50 measured formation enthalpies by 0.07 to 0.08 eV per atom and 147 volumes by 2.2% on average."}, "notes": ["A learned potential took the relaxation's first steps, and DFT finished it. No distortion of lower symmetry was looked for, except any that an order of spins or orbitals brings, so the crystal may be unstable against one.", "The values with spin–orbit coupling rest on a further run, with no atom moved and the spins started along c. All the others leave it out. With Pa to Cm we haven't tested the coupling's effect on the formation energy against measurement, and it can differ much between functionals and between programs.", "The hull is built from a list of measured and predicted phases of these elements, in the same method. Most of those were relaxed by a learned potential and then loosely by DFT, which in a few left the potential's cell as it was.", "In our tests the cohesive energies of Th to Cm missed by up to 1 eV per atom.", "A label such as Te1 counts that element's sites, in the structure's order.", "The formation energy is relative to bcc Cs, bcc Li, α-Np and trigonal Te.", "Our list of phases has no other structure of this formula, so none was compared.", "A partly filled 5f shell has several states in r²SCAN, and a calculation can end in one that is up to 0.1 eV per atom above the lowest, with another gap and another ranking of the magnetic orders.", "The moments on neptunium are the spins alone, without the orbital moment, which opposes the spin and is usually as large or larger. The real moments on neptunium, and their order, may be quite different, or they may vanish.", "Neptunium has no stable isotope, so this crystal is radioactive.", "Its gap is called direct or indirect in the zone of the magnetic cell, which is twice as large as the crystal's primitive cell and folds its bands.", "With moments on an open 5f shell, the gap in r²SCAN+rVV10 was typically one to two thirds of HSE06's in our tests, both without spin–orbit coupling, which may narrow them.", "r²SCAN+rVV10 can choose the wrong magnetic order, or give one to a crystal that really has none."], "structure": {"cell": {"a": 16.715, "b": 4.6, "c": 8.731, "beta": 108.98}, "sites": [["Cs", "4i", 0.137, 0, 0.5639], ["Li", "4i", 0.3188, 0, 0.0142], ["Np", "2a", 0, 0, 0], ["Te", "4i", 0.1913, 0, 0.1639], ["Te", "4i", 0.4841, 0, 0.2264]], "relaxed_in": "r²SCAN+rVV10", "before_relaxation": {"source": "a calculated one from the Alexandria database", "space_group": "C2/m", "cell": {"a": 16.858, "b": 4.668, "c": 8.822, "beta": 108.76}, "sites": [["Cs", "4i", 0.1375, 0, 0.5668], ["Li", "4i", 0.3201, 0, 0.0136], ["Np", "2a", 0, 0, 0], ["Te", "4i", 0.1909, 0, 0.1609], ["Te", "4i", 0.4852, 0, 0.222]]}}, "values": {"formation_energy_eV_per_atom": -1.287, "energy_above_hull_meV_per_atom": 0, "cohesive_energy_eV_per_atom": 3.48, "band_gap_eV": 0.91, "gap_is_direct": false, "least_direct_gap_eV": 0.98, "density_g_per_cm3": 5.37, "volume_Å3_per_atom": 35.27, "magnetic_order": "antiferromagnetic", "net_moment_μB_per_formula_unit": 0.0, "formation_energy_with_spin_orbit_eV_per_atom": -1.28, "band_gap_with_spin_orbit_eV": 0.83, "dimensions_of_bonding": 3, "is_polar": false, "nearest_neighbours_Å": {"Li–Te": 2.75, "Np–Te": 3.05, "Cs–Te": 3.84}, "neighbours": {"Cs": "7 Te at 3.84 to 3.95 Å", "Li": "4 Te (2 at 2.75, 1 at 2.78 and 1 at 2.84 Å) [LiTe₄ tetrahedron, angles 104 to 115°]", "Np": "6 Te (2 at 3.05 and 4 at 3.10 Å) [NpTe₆ octahedron, angles 84 to 96°]", "Te1": "3 Li (2 at 2.75 and 1 at 2.84 Å), 1 Np at 3.05 Å and 3 Cs (2 at 3.84 and 1 at 3.88 Å)", "Te2": "1 Li at 2.78 Å, 2 Np at 3.10 Å and 4 Cs (2 at 3.89 and 2 at 3.95 Å)"}, "shortest_distances_of_other_pairs_Å": {"Li–Li": 3.21, "Li–Np": 3.84}, "lowest_mixture_of_other_formulas": [{"formula": "CsNpTe2", "space_group": "P6_3/mmc", "share_of_atoms": 0.444, "formation_energy_eV_per_atom": -1.392, "structure_is_from": "Alexandria"}, {"formula": "Li2Te", "space_group": "Fm-3m", "share_of_atoms": 0.333, "formation_energy_eV_per_atom": -1.178, "structure_is_from": "the Materials Project"}, {"formula": "Cs2Te2", "space_group": "Pbam", "share_of_atoms": 0.222, "formation_energy_eV_per_atom": -1.103, "structure_is_from": "the Materials Project"}]}, "notes_on_the_results": {"notes": ["Through its 4 Te, Li shares edges with 2 Li and 2 Np, and corners with 2 Li (Li–Te–Li 113°) and 1 Np. Through its 6 Te, Np shares edges with 4 Li and 2 Np, and corners with 2 Li. That count leaves out Cs.", "The relaxed crystal is itself among the listed phases, one from Alexandria."]}, "run_times": {"relaxation_and_ground_state": ["The learned potential PET-OMat, first guess at the structure, which DFT may not use (9 atoms): 7 s on 4 vCPUs (AMD EPYC).", "r²SCAN+rVV10 single point, 4 runs (9 atoms, spin-polarised): from 53 s (36 k-points, light settings) to 66 s (36 k-points) on 4 vCPUs, summing to 3.9 min.", "r²SCAN+rVV10 single point, 6 runs (spin-polarised): from 26 s to 2.0 min (both of those: 18 atoms, 24 k-points, light settings) on 16 vCPUs (AMD EPYC), summing to 6.2 min.", "r²SCAN+rVV10 relaxation, 4 runs (spin-polarised): from 70 s (9 atoms, 135 k-points, 2 steps) to 7.5 min (18 atoms, 36 k-points, 7 steps) on 16 vCPUs (AMD EPYC), summing to 16 min.", "r²SCAN+rVV10 single point with band energies, 4 runs (18 atoms, spin-polarised): from 3.7 min (3×3×3 k-mesh, bands at 11 k-points) to 8.0 min (64 k-points, bands at 139 k-points) on 16 vCPUs, summing to 26 min.", "r²SCAN+rVV10+SOC single point with band energies (18 atoms, 3×3×3 k-mesh, bands at 11 k-points): 8.6 min on 16 vCPUs (AMD EPYC).", "Together these used 16 vCPU-hours."]}}